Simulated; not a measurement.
{"material": "amorphous SiO₂/largely crystalline HfO₂ with an oxide layer of Dy, at 3.6×10¹⁴ cations/cm²", "family": "thinner and thicker dipole layers between amorphous silica and largely crystalline hafnia", "design": {"dopant": "Dy", "codopant": null, "share": 50, "cations": 4}, "added_cations_1e14_per_cm2": {"Dy": 3.63}, "method": "Learned potentials made this structure. NEP89 quenched the two films, and PET-MAD relaxed them, and then, with every mass set to 25 u, melted the middle of the stack at 5000 K, held it at 3200 K for 4.5 ps, cooled it to 1400 K in 9 ps and then to 100 K, and relaxed it. r²SCAN in our DFT code at 500 eV (PAW, Γ point, dipole correction) then relaxed it for up to 12 steps, towards 0.12 eV/Å. Atoms tagged 0 stayed where the potentials put them, and those tagged 2 moved as one body. The undoped stacks' and crystalline oxides' values were calculated beforehand in our DFT code, with the same PAW files. A threshold shift is the vacuum step of a blank, which is the same stack with a layer of HfO₂, less this stack's. The learned potential is poor for open 4f shells, so it melted Y in place of Dy, and only the DFT relaxation tells the two apart. There Dy is trivalent, with its 4f electrons held in the core, so their levels are left out of the gap. The blank's layer has as many cations as this one. What HSE06 adds to the blank is taken from a blank with eight. No cell was tested for whether bonds still join the silica to the hafnia.", "check_against_measurements": "At this dose the method failed its check. With La, Al and Y, mean shifts from the blank were 0.165 V off, where predicting no shift gives 0.166, though the three came out in the measured order. From the stack with no layer, which wasn't the check's zero, they were 0.05 V off. The measured values were interpolated or scaled from other doses, and the other elements and quantities are unchecked at this one. Measured with Dy alone, in other stacks: about −0.25 V from a 1 nm cap, of which an unknown share reached the interface (Van Elshocht et al., Journal of Vacuum Science and Technology B 27, 209, 2009).", "limits": "There is no silicon channel, gate metal or fixed charge, and the layer was put at the interface by hand. The potentials have no explicit long-range electrostatics. PET-MAD's energies favour large dipoles more than r²SCAN's do, so it probably exaggerates differences between layers. The slab's free faces can set its gap. The melt's height is fixed by an assumed volume for each oxide, which the added thickness mostly repeats.", "note": "This is one small glass. Its step scatters from glass to glass by 0.6 to 1.2 V, depending on the layer, so only the mean of many is a prediction. A state's shares are as our DFT code divides it among the atoms, and another division would give other shares.", "caution": "Some of these results are doubtful; see the notes after them.", "zero_of_the_shifts": "The blank only adds HfO₂ to HfO₂, which should shift nothing, yet its vacuum step lies 0.21 ± 0.05 V from that of the stack with no layer, for an unknown cause. So the zero of these shifts is unsure by about that much, and those from the blank were mostly more negative than the measured ones. This layer's mean shift is negative from the blank and positive from the stack with no layer, so the calculation doesn't show which way it moves a threshold.", "threshold_shift_of_all_cells_V": {"mean": -0.096, "standard_error": 0.072, "cells": 127, "mean_from_the_stack_with_no_layer": 0.116}, "r2SCAN": {"vacuum_step_hafnia_less_silica_eV": -0.018, "slab_gap_eV": 3.897, "highest_filled_state_shares": {"Si": 0.0, "O": 0.95, "Hf": 0.05, "Dy": 0.0}, "lowest_empty_state_shares": {"Si": 0.14, "O": 0.64, "Hf": 0.16, "Dy": 0.06}, "threshold_shift_V": -0.913, "largest_force_left_eV_per_angstrom": 0.092, "dopants": {"Dy": {"effective_coordination_number": 5.46, "oxygen_bond_angstrom": 2.271, "share_of_its_oxygens_on_Si": 0.32, "share_of_its_oxygens_on_Hf": 0.84}}, "Si_O_Si_bridges": 43, "oxygens_on_one_Si": 10, "O_O_bonds": 0}, "structure_from_the_learned_potentials": {"cell_angstrom": [10.5, 10.5, 28.0], "elements": "Si O Si O O Si Si O Si O O O O Si O Si O O O O Si O Si O O Si Si Si O O O O Si O O Si O O O Si O O O Si O Si O O O O O O O Si Si O O O O O O O Si Si Si O Si O O Si O O O Hf O O O Hf Hf O Hf O O O O O O O O O O Hf O O O Hf O O O Hf O O O O O Hf O O O Hf O Hf O Hf Hf O Hf O O O O O Hf Hf O Hf Hf O O O Hf O Hf Hf O O Hf O O O Hf O Hf Hf O O Dy Dy O Dy O Dy O O", "tags": "0000110001101111111110100001111010101101010011010100110011100000000011001221112122121221222111111121221122212212212212111222111122122112212221111111111111", "positions_angstrom": [[4.75, 7.036, 8.734], [2.42, 5.132, 5.988], [0.911, 1.338, 6.253], [9.968, 1.146, 5.484], [8.494, 2.907, 11.648], [7.272, 5.61, 9.358], [4.015, 5.354, 6.366], [6.361, 6.863, 8.944], [9.177, 10.267, 5.917], [2.164, 8.731, 9.382], [5.54, 3.081, 12.132], [8.077, 5.046, 8.087], [1.628, 4.34, 10.836], [3.396, 0.807, 10.727], [6.376, 4.462, 10.04], [1.289, 5.927, 10.948], [2.241, 1.814, 10.108], [8.413, 8.271, 11.966], [4.584, 0.788, 9.628], [1.278, 6.261, 9.332], [2.346, 3.425, 9.64], [4.184, 5.686, 7.975], [2.997, 8.275, 10.693], [8.884, 2.545, 8.199], [4.571, 6.675, 5.578], [6.017, 2.934, 6.341], [1.333, 4.062, 6.582], [8.239, 3.68, 13.081], [2.25, 7.128, 11.589], [4.548, 5.329, 11.862], [3.218, 9.75, 11.272], [9.097, 10.41, 7.557], [8.292, 1.438, 10.923], [2.568, 8.235, 5.597], [3.662, 1.267, 12.306], [8.727, 3.839, 7.226], [10.403, 6.291, 11.724], [7.035, 1.302, 9.886], [7.56, 3.459, 6.136], [9.294, 7.29, 11.008], [10.188, 4.301, 6.588], [3.937, 3.655, 9.883], [1.618, 2.688, 5.747], [0.97, 7.788, 8.95], [10.119, 8.13, 9.865], [7.918, 9.489, 12.967], [4.386, 8.223, 7.674], [7.305, 5.02, 13.121], [6.209, 0.022, 7.593], [8.133, 0.398, 12.162], [0.701, 8.116, 7.415], [10.209, 9.089, 5.397], [9.598, 0.967, 10.048], [2.631, 0.92, 13.601], [6.171, 10.5, 5.963], [0.667, 1.459, 7.853], [8.314, 6.189, 10.408], [1.828, 2.29, 13.685], [4.308, 7.506, 10.192], [5.818, 1.536, 5.502], [7.659, 10.104, 5.387], [1.819, 3.884, 8.103], [4.148, 8.184, 6.051], [5.887, 1.155, 8.703], [1.2, 8.951, 6.111], [4.926, 4.071, 5.948], [9.696, 1.158, 8.443], [5.078, 9.391, 5.462], [6.377, 9.652, 13.51], [5.085, 4.1, 10.942], [1.77, 10.483, 6.123], [5.759, 2.565, 7.912], [6.895, 7.618, 18.93], [4.37, 2.46, 22.189], [0.369, 9.464, 20.6], [7.068, 2.1, 16.762], [4.707, 3.542, 14.842], [6.689, 5.846, 17.811], [7.036, 7.71, 21.086], [1.819, 0.688, 18.877], [4.372, 5.959, 22.188], [3.226, 0.711, 22.61], [6.88, 0.604, 18.981], [5.669, 7.708, 22.558], [1.445, 4.163, 18.987], [0.372, 5.962, 20.6], [5.62, 9.462, 20.602], [9.007, 9.137, 17.278], [0.417, 4.21, 22.555], [8.146, 2.46, 20.797], [8.148, 5.96, 20.795], [0.791, 3.224, 15.028], [9.507, 6.312, 17.693], [8.849, 9.245, 14.292], [4.322, 2.364, 17.585], [3.553, 4.008, 16.493], [7.677, 5.045, 16.173], [10.014, 1.465, 15.163], [8.476, 4.21, 22.608], [0.746, 6.037, 18.481], [5.617, 2.461, 20.602], [3.228, 7.711, 22.61], [1.992, 2.499, 16.616], [2.3, 5.921, 17.149], [0.366, 2.459, 20.597], [9.621, 2.459, 22.185], [3.225, 4.211, 22.613], [1.114, 10.074, 16.699], [5.667, 4.209, 22.558], [9.624, 9.459, 22.188], [2.148, 4.748, 14.998], [9.621, 5.959, 22.185], [0.42, 0.711, 22.557], [5.335, 5.026, 13.625], [1.785, 4.21, 21.084], [2.898, 9.461, 20.798], [0.659, 2.37, 18.359], [5.62, 5.96, 20.601], [6.852, 7.634, 16.385], [1.266, 7.9, 18.912], [9.75, 1.002, 18.508], [8.478, 0.712, 22.612], [4.372, 9.46, 22.187], [7.035, 0.71, 21.087], [4.946, 5.204, 17.286], [0.154, 9.737, 18.452], [0.087, 10.083, 15.007], [7.48, 2.617, 14.095], [2.895, 2.461, 20.799], [2.899, 5.959, 20.798], [6.092, 2.367, 18.453], [5.668, 0.712, 22.559], [1.784, 0.71, 21.083], [2.354, 6.909, 15.446], [10.133, 3.499, 16.875], [8.147, 9.461, 20.804], [1.786, 7.71, 21.084], [5.453, 9.94, 16.92], [8.478, 7.707, 22.612], [0.419, 7.712, 22.556], [7.034, 4.21, 21.084], [6.999, 4.142, 18.886], [7.056, 9.33, 17.947], [8.384, 3.18, 15.915], [4.4, 6.566, 14.508], [0.543, 7.705, 15.214], [5.574, 1.596, 13.712], [3.272, 0.265, 17.002], [1.545, 10.224, 13.659], [5.268, 8.552, 15.194], [3.269, 8.567, 15.993], [8.968, 7.164, 15.841], [3.776, 0.672, 14.758], [9.563, 3.974, 14.042]]}, "structure_after_r2SCAN": {"cell_angstrom": [10.5, 10.5, 28.0], "elements": "Si O Si O O Si Si O Si O O O O Si O Si O O O O Si O Si O O Si Si Si O O O O Si O O Si O O O Si O O O Si O Si O O O O O O O Si Si O O O O O O O Si Si Si O Si O O Si O O O Hf O O O Hf Hf O Hf O O O O O O O O O O Hf O O O Hf O O O Hf O O O O O Hf O O O Hf O Hf O Hf Hf O Hf O O O O O Hf Hf O Hf Hf O O O Hf O Hf Hf O O Hf O O O Hf O Hf Hf O O Dy Dy O Dy O Dy O O", "tags": "0000110001101111111110100001111010101101010011010100110011100000000011001221112122121221222111111121221122212212212212111222111122122112212221111111111111", "positions_angstrom": [[4.75, 7.036, 8.734], [2.42, 5.132, 5.988], [0.911, 1.338, 6.253], [9.968, 1.146, 5.484], [8.597, 2.987, 11.484], [7.276, 5.613, 9.349], [4.015, 5.354, 6.366], [6.361, 6.863, 8.944], [9.177, 10.267, 5.917], [2.174, 8.72, 9.364], [5.649, 3.115, 12.078], [8.077, 5.046, 8.087], [1.644, 4.342, 10.821], [3.427, 0.8, 10.67], [6.379, 4.446, 9.966], [1.301, 5.926, 10.936], [2.244, 1.8, 10.089], [8.406, 8.319, 11.864], [4.562, 0.75, 9.533], [1.283, 6.262, 9.323], [2.354, 3.41, 9.638], [4.184, 5.686, 7.975], [3.002, 8.282, 10.683], [8.884, 2.545, 8.199], [4.571, 6.675, 5.578], [6.017, 2.934, 6.341], [1.333, 4.062, 6.582], [8.402, 3.784, 12.919], [2.258, 7.13, 11.581], [4.593, 5.328, 11.788], [3.223, 9.759, 11.232], [9.097, 10.41, 7.557], [8.322, 1.49, 10.873], [2.568, 8.235, 5.597], [3.853, 1.272, 12.183], [8.727, 3.839, 7.226], [10.409, 6.303, 11.696], [7.033, 1.31, 9.877], [7.56, 3.459, 6.136], [9.299, 7.301, 10.974], [10.188, 4.301, 6.588], [3.95, 3.615, 9.857], [1.618, 2.688, 5.747], [0.97, 7.788, 8.95], [10.127, 8.141, 9.841], [7.995, 9.547, 12.88], [4.386, 8.223, 7.674], [7.464, 5.118, 12.949], [6.209, 0.022, 7.593], [8.189, 0.489, 12.136], [0.701, 8.116, 7.415], [10.209, 9.089, 5.397], [9.615, 0.948, 10.029], [2.788, 0.96, 13.457], [6.171, 10.5, 5.963], [0.667, 1.459, 7.853], [8.336, 6.19, 10.375], [1.98, 2.328, 13.435], [4.314, 7.519, 10.185], [5.818, 1.536, 5.502], [7.659, 10.104, 5.387], [1.819, 3.884, 8.103], [4.148, 8.184, 6.051], [5.887, 1.155, 8.703], [1.2, 8.951, 6.111], [4.926, 4.071, 5.948], [9.696, 1.158, 8.443], [5.078, 9.391, 5.462], [6.464, 9.705, 13.413], [5.108, 4.086, 10.891], [1.77, 10.483, 6.123], [5.759, 2.565, 7.912], [7.28, 7.601, 18.673], [4.798, 2.438, 21.877], [0.798, 9.442, 20.289], [7.208, 2.053, 16.409], [4.868, 3.559, 14.739], [6.944, 5.821, 17.626], [7.464, 7.688, 20.774], [2.14, 0.667, 18.6], [4.801, 5.937, 21.876], [3.655, 0.689, 22.299], [7.23, 0.633, 18.67], [6.097, 7.687, 22.247], [1.913, 4.135, 18.634], [0.8, 5.94, 20.289], [6.049, 9.441, 20.29], [9.269, 9.128, 17.019], [0.845, 4.188, 22.244], [8.574, 2.438, 20.486], [8.577, 5.939, 20.484], [0.986, 3.244, 14.818], [9.886, 6.318, 17.416], [8.974, 9.275, 14.144], [4.521, 2.346, 17.405], [3.707, 4.026, 16.397], [7.923, 5.059, 15.974], [10.17, 1.486, 14.954], [8.905, 4.189, 22.297], [1.107, 6.03, 18.204], [6.046, 2.44, 20.29], [3.657, 7.689, 22.298], [2.203, 2.452, 16.342], [2.653, 5.971, 16.878], [0.795, 2.437, 20.286], [10.05, 2.437, 21.873], [3.654, 4.189, 22.302], [1.348, 10.087, 16.444], [6.096, 4.187, 22.246], [10.053, 9.438, 21.877], [2.303, 4.762, 14.798], [10.049, 5.937, 21.874], [0.848, 0.69, 22.246], [5.506, 5.006, 13.504], [2.213, 4.189, 20.773], [3.327, 9.439, 20.487], [0.949, 2.352, 18.105], [6.049, 5.938, 20.289], [7.075, 7.606, 16.184], [1.634, 7.887, 18.604], [10.068, 0.959, 18.286], [8.907, 0.69, 22.301], [4.8, 9.439, 21.876], [7.463, 0.689, 20.775], [5.214, 5.116, 17.159], [0.441, 9.696, 18.193], [0.241, 10.095, 14.823], [7.638, 2.73, 13.917], [3.324, 2.439, 20.488], [3.327, 5.938, 20.487], [6.341, 2.362, 18.161], [6.097, 0.69, 22.248], [2.213, 0.688, 20.772], [2.555, 6.93, 15.158], [10.359, 3.484, 16.695], [8.575, 9.439, 20.493], [2.215, 7.688, 20.772], [5.66, 9.904, 16.738], [8.906, 7.686, 22.3], [0.847, 7.69, 22.245], [7.462, 4.188, 20.772], [7.392, 4.069, 18.573], [7.31, 9.328, 17.717], [8.599, 3.176, 15.73], [4.572, 6.556, 14.33], [0.738, 7.737, 14.935], [5.748, 1.634, 13.68], [3.502, 0.256, 16.792], [1.695, 10.272, 13.481], [5.474, 8.511, 15.037], [3.451, 8.581, 15.722], [9.194, 7.145, 15.621], [3.916, 0.733, 14.615], [9.747, 4.036, 13.854]]}, "notes_on_the_results": {"known_limit": "Where our DFT code holds a lanthanide's 4f shell in the core, it uses pslibrary's PAW files with an added f projector. That projector was set by agreement with VASP, so a repeat in VASP isn't wholly independent. "}, "run_times": ["melt and quench of 2 cells with the learned potential PET-MAD, 64 runs (154 atoms): 2,453 to 8,651 s each on 4 vCPUs (AMD EPYC, Intel Xeon).", "r²SCAN relaxation in our DFT code, 128 runs (154 atoms): 119 to 1,497 s each on 16 vCPUs (AMD EPYC, Intel Xeon).", "HSE06 single point in our DFT code, 4 runs (154 atoms): 420 to 805 s each on 16 vCPUs (AMD EPYC, Intel Xeon)."]}